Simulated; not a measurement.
{"formula": "Sr2NdTaO6", "space_group": "P2_1/c", "property": "point defect", "of": {"defect": "N on O's site", "site": ["O", "4e", 0.3732, 0.2729, 0.555]}, "method": {"name": "r²SCAN supercell at one k-point, searched from several starting structures in PBEsol, corrected for its size, and set against HSE06's band edges", "program": "VASP 6.6.1, with our DFT code for the band edges and the permittivity, and pydefect 0.10.1 for the correction", "known_error": "Twenty-four acceptors' levels were 0.26 eV from measured ones on average, and mostly too deep; formation energies were 0.5 eV off for Schottky and Frenkel pairs, nearly all in halides, and a like calculation of neutral oxygen vacancies was 0.8 eV off."}, "notes": ["The remaining notes are on the crystal's structure and ground state.", "Nd is calculated as trivalent, with its 4f electrons held in the core, so their moment and levels are left out. Its PAW file is pslibrary's, regenerated with an added f projector that was set by agreement with VASP.", "The gap in r²SCAN is usually too narrow, but the 4f levels that are left out, above all Pr's and Tb's, can really lie inside a wide gap, and make the real one narrower still.", "The ground state's values with spin–orbit coupling are our DFT code's without it, plus the changes that VASP finds in r²SCAN, since our DFT code can't add it with our PAW files that hold 4f electrons in the core."], "caution": "Some of these results are doubtful; see the notes after them.", "structure": {"cell": {"a": 5.871, "b": 6.015, "c": 10.203, "beta": 124.82}, "sites": [["Sr", "4e", 0.2604, 0.0443, 0.7487], ["Nd", "2a", 0, 0, 0], ["Ta", "2d", 0.5, 0, 0.5], ["O", "4e", 0.1772, 0.0352, 0.2722], ["O", "4e", 0.2735, 0.6863, 0.0469], ["O", "4e", 0.3732, 0.2729, 0.555]], "relaxed_in": "r²SCAN", "starting_structure": "a measured one from the Crystallography Open Database"}, "values": {"host_band_gap_eV": 5.27, "stable_charges": null, "transition_levels": [{"charges": "+3/+2", "above_valence_band_eV": 1.14, "below_conduction_band_eV": 4.13}, {"charges": "+2/+1", "above_valence_band_eV": null, "below_conduction_band_eV": null}, {"charges": "+1/0", "above_valence_band_eV": null, "below_conduction_band_eV": null}, {"charges": "0/-1", "above_valence_band_eV": 2.15, "below_conduction_band_eV": 3.12}], "formation_energy_with_fermi_level_at_valence_band_top_eV": {"+3": -2.68, "+2": -1.54, "+1": null, "0": 2.26, "-1": 4.42}, "formation_energy_with_fermi_level_in_mid_gap_eV": 1.78, "growth_for_these_energies": {"favours_the_defect": "most", "chemical_potentials_from_elements_at_0_K_eV": {"N": -1.03, "O": -4.07}, "in_equilibrium_with": ["N₂ gas at 1000 K and 1 bar", "solid Nd₂O₃ from the Materials Project", "solid Sr₂TaO₃N from OQMD"]}, "unpaired_electrons": {"+3": null, "+2": 1, "+1": 0, "0": 1, "-1": 0}, "capture_of_a_carrier": {"charge_before": 0, "captures": "electron", "zero_phonon_line_eV": 3.12, "relaxation_energy_eV": 1.34, "mean_phonon_energy_meV": 47, "huang_rhys_factor": 28.4, "classical_barrier_to_nonradiative_capture_eV": 0.59, "emission_peak_if_radiative_eV": 1.78, "emission_width_at_300_K_eV": 0.7}}, "ground_state": {"method": "r²SCAN", "program": "our DFT code", "energy_above_hull_meV_per_atom": 0, "magnetic_order_without_4f_moments": "none"}, "notes_on_the_results": {"notes": ["Charges from +3 to −1 were calculated, in a supercell of 80 atoms whose images lie 11.7 Å apart. There, at one mean-value k-point, away from Γ, VASP relaxed 22 defect structures with PBEsol, and then, with r²SCAN, the best at each charge that the defect held. A relaxation stops, often at its first step in the second functional, once it is predicted to gain under 4 meV more in the first or 8 meV in the second, and that gain is counted. One that runs out of steps may have up to 50 meV left. The size correction (after Kumagai and Oba) uses a static permittivity of 27 to 36 by axis. Of three sites it is on the one that is lowest at a charge of −1, by 0.02 and 0.07 eV in PBEsol. Its other charges were started only there, and on another site its levels may differ.", "Aligned by the mean electrostatic potential, HSE06's valence-band top lies 0.75 eV below r²SCAN's, and its conduction-band bottom 0.28 eV above r²SCAN's, whose gap is 4.25 eV with the supercell's settings. These values leave out spin–orbit coupling, which narrows the ground state's gap by 0.06 eV. The 4f electrons of Nd are held in the core, so any band edge, level or trapping that they would bring is left out. Unless it is said below, a deep level stays put while those edges move, so its depth changes by that edge's shift.", "At a charge of −1, it has 1 Ta at 1.91 Å, 1 Nd at 2.34 Å and 1 Sr at 2.54 Å, where O had 1 Ta at 2.01 Å, 1 Nd at 2.36 Å and 1 Sr at 2.53 Å. At a charge of 0, with one unpaired electron and 71% of the atoms' spin on one N, it has 1 Ta at 2.07 Å, 1 Nd at 2.44 Å and 1 Sr at 2.58 Å, where O had 1 Ta at 2.01 Å, 1 Nd at 2.36 Å and 1 Sr at 2.53 Å. At a charge of +2, with one unpaired electron and 63% of the atoms' spin on one N, it has 1 O at 1.39 Å and 1 Ta at 2.11 Å, where O had 1 Ta at 2.01 Å, 1 Nd at 2.36 Å and 1 Sr at 2.53 Å (of which 1 Sr is now 3.67 Å away and 1 Nd is now 2.62 Å away), and lies 1.1 Å off the site. At a charge of +3, it has 2 O at 1.46 to 1.50 Å and 1 Ta at 2.07 Å, where O had 1 Ta at 2.01 Å, 1 Nd at 2.36 Å and 1 Sr at 2.53 Å (of which 1 Sr is now 4.01 Å away and 1 Nd is now 2.76 Å away), and lies 1.3 Å off the site.", "At a charge of 0 the defect can capture an electron from the conduction-band bottom, which frees 3.12 eV. The atoms then move, by 3.5 amu^½ Å in mass-weighted distance, and give 1.34 eV to phonons, so the emission peaks at 1.78 eV. Of that relaxation, 0.38 eV is the correction for the cell's size, mostly for the ions' polarisation beyond it. The motion and its forces are only those within the cell. By the forces that set off that motion, the phonons' mean energy is 47 meV, and so the Huang–Rhys factor is 28. That makes the band 0.59 eV wide at half its height in the cold, and 0.70 eV at 300 K. The two states' parabolas cross 0.59 eV up, which is the classical barrier to capture without light. Any error in HSE06's gap passes into these energies. Stiff modes rule the phonons' mean energy, so the Huang–Rhys factor is a lower bound. In our tests in GaN, this method's emission peaks were 0.15 to 0.9 eV too low.", "The spin isn't settled, since with two unpaired electrons the charge of +3 lies only about 0.02 eV higher than with none.", "The closed shell at a charge of +1 came out unstable beside a stable open one, from whose structure it wasn't started. So a lower form or spin of it may have been missed, and its energy and levels aren't settled.", "These numbers aren't settled, and are only for information. The charges that came out stable are +3, +2, 0 and −1. With the Fermi level at the valence-band top, the formation energy came out at 0.47 eV at a charge of +1. Counted from the valence-band top, the runs put the level (+2/0) at 1.90 eV.", "N₂ and O₂ are taken as no richer than at 1000 K and 1 bar, and all else is at 0 K. With the Fermi level less than 0.89 eV above the valence-band top, or less than 0.86 eV below the conduction-band bottom, its energy is below zero, so it would form until it had pushed the Fermi level back.", "Its structure at a charge of +1 isn't described here, and may differ by bonds that are broken or made. Each charge's spin was chosen at a k-point that splits degenerate levels, and in PBEsol unless another came close there, so a higher one may be the true one. Only the nearest neighbours are listed, so longer bonds may be left out. In such a compound of Ta, HSE06's gap may be too wide as well as too narrow, and the levels' depths err with it. The edges' error also passes into the formation energies of charged states, and of those with a shallow or localised carrier."]}, "run_times": {"this_property": ["Our DFT code, r²SCAN single point (20 atoms, 36 k-points): 9 s on 4 vCPUs (Intel Xeon 6975P-C).", "Our DFT code, HSE06 single point with band energies (20 atoms, 24 k-points, bands at 4 k-points): 97 s on 16 vCPUs (AMD EPYC).", "Our DFT code, r²SCAN single point with band energies (20 atoms, 64 k-points, bands at 4 k-points): 29 s on 4 vCPUs (AMD EPYC).", "Our DFT code, r²SCAN DFPT Γ-point phonons, permittivity and Born charges with their ground state (20 atoms, 36 k-points, 144-point k-mesh for the field's response in a reduced basis): 9.6 min on 16 vCPUs (AMD EPYC).", "pydefect, finite-size charge corrections, 26 runs: 2 to 4 s each on 4 vCPUs (AMD EPYC), summing to 71 s.", "Its runs, timed or not, include those on the perfect crystal, and any on an element, but not those behind its hull of competing phases."]}}